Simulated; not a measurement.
{"formula": "Bi6Cr2O15", "space_group": "Ccc2", "property": "dielectric response", "method": {"name": "r²SCAN perturbation theory, at 0 K", "program": "dft", "known_error": "In our tests of r²SCAN on salts of Pb or Bi, without spin–orbit coupling, the static permittivity was typically 17% from the measured one and up to 68% (12 crystals), and no electronic permittivity under 10 was compared with a measurement."}, "notes": ["r²SCAN can greatly overstate the polar distortion of a salt of Pb or Bi, and the frequencies and the static permittivity may then be well off.", "The indices and the reflectance, at normal incidence, hold well below the gap and above the vibrations, and the polarisability is by Clausius and Mossotti's relation. A single permittivity is a mean over directions, and the single index and the reflectance follow from the mean electronic permittivity. The principal indices are listed lowest first, and the birefringence is their spread.", "Tensors have x along a and y in the plane of a and b, and a Born tensor is that of the atom at its site's listed position, with a row for each direction of the field. An element's sites are numbered in the structure's order.", "The listed frequencies are harmonic, at Γ and transverse, with each degenerate set given once. Stability away from Γ wasn't calculated.", "The static permittivity is for a cell that keeps its shape, so it leaves out any part from a piezoelectric strain."], "structure": {"cell": {"a": 12.466, "b": 19.912, "c": 5.921}, "sites": [["Bi", "8d", 0.0993, 0.2015, -0.0005], ["Bi", "8d", 0.1081, 0.0642, 0.3989], ["Bi", "8d", 0.1817, 0.4326, 1], ["Cr", "8d", 0.131, 0.3378, 0.5285], ["O", "4a", 0, 0, 0.2231], ["O", "8d", 0.0104, 0.1568, 0.2768], ["O", "8d", 0.0493, 0.275, 0.5871], ["O", "8d", 0.0679, 0.4088, 0.5349], ["O", "8d", 0.1555, 0.097, 0.0517], ["O", "8d", 0.1867, 0.3279, 0.2794], ["O", "8d", 0.2245, 0.3408, 0.7301], ["O", "8d", 0.2478, 0.4982, 0.2642]], "relaxed_in": "r²SCAN", "starting_structure": "a calculated one from the Materials Project"}, "values": {"static_permittivity": 22.0, "electronic_permittivity": 4.8, "ionic_permittivity": 17.2, "refractive_index": 2.19, "principal_refractive_indices": [2.134, 2.205, 2.236], "birefringence": 0.102, "reflectance_below_the_gap": 0.139, "electronic_polarisability_Å3_per_formula_unit": 49.0, "static_permittivity_tensor": [[17.3, 0, 0], [0, 26.5, 0], [0, 0, 22.0]], "electronic_permittivity_tensor": [[4.55, 0, 0], [0, 4.86, 0], [0, 0, 5.0]], "born_charges_e": [{"site": "Bi1", "mean": 4.43, "tensor": [[4.14, -0.76, -0.24], [-0.85, 4.84, -0.16], [0.36, -0.06, 4.29]]}, {"site": "Bi2", "mean": 3.9, "tensor": [[3.76, -0.14, -0.23], [-0.33, 4.05, -0.44], [-0.01, -0.19, 3.91]]}, {"site": "Bi3", "mean": 4.23, "tensor": [[3.43, 1.23, 0.28], [0.61, 4.29, -0.06], [0.08, -0.2, 4.97]]}, {"site": "Cr", "mean": 3.47, "tensor": [[3.55, 0.57, 0], [1.2, 3.1, -0.07], [-0.03, -0.01, 3.76]]}, {"site": "O1", "mean": -2.38, "tensor": [[-2.32, -0.83, 0], [-0.87, -2.29, 0], [0, 0, -2.53]]}, {"site": "O2", "mean": -2.47, "tensor": [[-2.13, 0.73, 0.66], [0.75, -2.47, 0.34], [1.39, 0.02, -2.79]]}, {"site": "O3", "mean": -2.11, "tensor": [[-2.38, -2.05, 0.29], [-2.25, -3.08, 0.54], [0.19, 0.42, -0.88]]}, {"site": "O4", "mean": -1.23, "tensor": [[-1.31, 0.69, -0.12], [0.82, -1.92, -0.13], [-0.01, -0.05, -0.45]]}, {"site": "O5", "mean": -2.6, "tensor": [[-2.53, 0.81, 0.54], [0.71, -2.85, 0.7], [0.37, 0.39, -2.43]]}, {"site": "O6", "mean": -1.83, "tensor": [[-1.19, -0.2, 1.11], [-0.19, -0.95, 0.32], [1.16, 0.04, -3.35]]}, {"site": "O7", "mean": -2.0, "tensor": [[-2.13, -0.27, -1.72], [-0.41, -1.1, -0.84], [-1.51, -0.47, -2.78]]}, {"site": "O8", "mean": -2.6, "tensor": [[-2.05, 0.6, -0.23], [0.71, -2.76, -1.03], [0.13, -1.45, -3.0]]}], "infrared_active_frequencies_cm-1": [34, 35, 35, 39, 40, 42, 57, 58, 59, 62, 65, 66, 68, 71, 72, 74, 81, 84, 86, 87, 91, 93, 97, 98, 98, 109, 114, 114, 117, 118, 123, 123, 131, 135, 141, 141, 143, 148, 152, 157, 160, 162, 178, 189, 197, 215, 225, 230, 282, 287, 291, 296, 300, 330, 334, 336, 339, 345, 351, 358, 359, 360, 363, 374, 379, 381, 387, 392, 396, 399, 403, 408, 432, 435, 440, 446, 451, 477, 491, 515, 518, 541, 550, 576, 590, 601, 610, 666, 668, 839, 843, 849, 888, 894, 894, 896, 901, 919, 936, 951, 968], "permittivity_that_each_adds": [0.45, 0.91, 0.65, 0.11, 0.01, 0.02, 0.74, 0.42, 0.0, 0.06, 0.39, 0.48, 0.0, 0.79, 0.08, 1.73, 0.03, 1.37, 0.2, 0.01, 0.35, 0.13, 0.22, 0.87, 0.87, 0.08, 0.15, 0.01, 0.17, 0.16, 0.01, 0.13, 0.49, 0.0, 0.04, 0.03, 0.0, 0.15, 0.24, 0.49, 0.4, 0.11, 0.02, 0.02, 0.02, 0.03, 0.01, 0.0, 0.14, 0.11, 0.06, 0.29, 0.0, 0.36, 0.02, 0.0, 0.03, 0.13, 0.06, 0.01, 0.0, 0.38, 0.08, 0.0, 0.03, 0.0, 0.0, 0.01, 0.0, 0.02, 0.02, 0.01, 0.01, 0.1, 0.0, 0.0, 0.17, 0.31, 0.25, 0.03, 0.32, 0.0, 0.03, 0.03, 0.04, 0.01, 0.01, 0.01, 0.01, 0.07, 0.09, 0.0, 0.05, 0.07, 0.01, 0.0, 0.01, 0.04, 0.01, 0.06, 0.0], "other_optical_frequencies_cm-1": [25, 41, 63, 68, 73, 84, 93, 97, 102, 117, 119, 131, 139, 164, 165, 252, 258, 299, 337, 345, 363, 374, 397, 403, 425, 444, 472, 505, 634, 678, 845, 891, 902, 947], "highest_polar_longitudinal_frequency_cm-1": 978}, "ground_state": {"method": "r²SCAN", "program": "dft", "energy_above_hull_meV_per_atom": 0, "magnetic_order": "none"}, "notes_on_the_results": {"notes": ["Of the 17.2 that the ions add to the mean permittivity, 1.73 comes from the vibration at 74 cm⁻¹ (kinetic energy 64% O and 28% Bi). The lowest vibration that adds 0.1 or more is at 34 cm⁻¹ (41% Bi, 38% O and 21% Cr), and adds 0.45. The polar vibrations' mean frequency, weighted by what each adds and taken over inverse squares, is 71 cm⁻¹.", "The lowest optical vibration's kinetic energy is 77% Bi and 18% O, and the highest one's 69% O and 31% Cr.", "The remaining notes are on the crystal's structure and ground state.", "Without spin–orbit coupling, a wide gap in r²SCAN of an oxide of Bi is typically within about 10% of the measured edge of absorption."]}, "run_times": {"this_property": ["r²SCAN DFPT Γ-point phonons, permittivity and Born charges with their ground state (46 atoms, 24 k-points, further k-points of its own for the field's response): 9.4 min on 16 vCPUs (Intel Xeon).", "r²SCAN DFPT Γ-point phonons with their ground state (46 atoms, 96 k-points): 26 min on 16 vCPUs (AMD EPYC).", "Together these used 9.4 vCPU-hours."]}}